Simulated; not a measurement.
{"formula": "SrBi2O4", "space_group": "C2/m", "property": "shifts of the vibrations at Γ with pressure", "method": {"name": "harmonic modes at Γ, from force constants by displacements in r²SCAN+rVV10, in cells with 2% less and more volume, with the shape and atoms relaxed", "program": "The DFT code, with our own scripts for the modes and their slopes", "known_error": "In our tests on 14 insulators without moments, half of 62 measured slopes, all under 10 cm⁻¹ per GPa, were met within 0.4, and nine in ten within 1.1."}, "notes": ["A Grüneisen parameter is −d ln ν/d ln V, and a slope is that times the frequency over the bulk modulus, both at zero pressure and 0 K.", "Under 50 cm⁻¹ neither a Grüneisen parameter nor a slope counts as a value, since a small error in the forces can change them much.", "In our tests, two codes' Grüneisen parameters differed by up to 0.15 for lines above 170 cm⁻¹, and mostly by up to 0.4 for those from 90 to 150, and none under 90 was compared. For a line near 90 cm⁻¹ that pressure softens fast, they were −5.9 and −4.4.", "Polar modes are taken at their transverse frequencies.", "The cell's angles change too, so the axes' changes needn't add up to the volume's.", "The vibrations are calculated without spin–orbit coupling, which can shift them with such heavy atoms.", "The remaining notes are on the crystal's structure and ground state.", "Without spin–orbit coupling, a wide gap in r²SCAN+rVV10 of an oxide of Bi is typically within about 10% of the measured edge of absorption.", "With spin–orbit coupling a gap in r²SCAN+rVV10 is usually too narrow, so it needn't be nearer the real one than the gap without."], "values": {"highest_mode_slope_cm-1_per_GPa": 0.9, "highest_mode_gruneisen_parameter": 0.03, "least_gruneisen_parameter_of_modes_from_50_cm-1": -0.42, "modes": [{"frequency_cm-1": 36, "symmetry": "Ag", "allowed_in": "Raman", "gruneisen_parameter": null, "slope_cm-1_per_GPa": null, "kinetic_energy_and_motion": "Bi 89%"}, {"frequency_cm-1": 45, "symmetry": "Bg", "allowed_in": "Raman", "gruneisen_parameter": null, "slope_cm-1_per_GPa": null, "kinetic_energy_and_motion": "Bi 92%"}, {"frequency_cm-1": 66, "symmetry": "Ag", "allowed_in": "Raman", "gruneisen_parameter": 0.6, "slope_cm-1_per_GPa": 1.6, "kinetic_energy_and_motion": "Bi 77%, O 19%"}, {"frequency_cm-1": 68, "symmetry": "Bu", "allowed_in": "infrared", "gruneisen_parameter": 2.7, "slope_cm-1_per_GPa": 7.1, "kinetic_energy_and_motion": "Bi 44%, Sr 41%"}, {"frequency_cm-1": 81, "symmetry": "Bg", "allowed_in": "Raman", "gruneisen_parameter": -0.1, "slope_cm-1_per_GPa": -0.2, "kinetic_energy_and_motion": "Bi 93%"}, {"frequency_cm-1": 82, "symmetry": "Ag", "allowed_in": "Raman", "gruneisen_parameter": 1.4, "slope_cm-1_per_GPa": 4.4, "kinetic_energy_and_motion": "Bi 74%"}, {"frequency_cm-1": 87, "symmetry": "Au", "allowed_in": "infrared", "gruneisen_parameter": 0.1, "slope_cm-1_per_GPa": 0.3, "kinetic_energy_and_motion": "Bi 90%"}, {"frequency_cm-1": 93, "symmetry": "Au", "allowed_in": "infrared", "gruneisen_parameter": 0.6, "slope_cm-1_per_GPa": 2.2, "kinetic_energy_and_motion": "Sr 68%, Bi 27%"}, {"frequency_cm-1": 109, "symmetry": "Bu", "allowed_in": "infrared", "gruneisen_parameter": 0.6, "slope_cm-1_per_GPa": 2.4, "kinetic_energy_and_motion": "Bi 64%, Sr 31%"}, {"frequency_cm-1": 117, "symmetry": "Ag", "allowed_in": "Raman", "gruneisen_parameter": 0.8, "slope_cm-1_per_GPa": 3.4, "kinetic_energy_and_motion": "Sr 58%, Bi 30%"}, {"frequency_cm-1": 128, "symmetry": "Bu", "allowed_in": "infrared", "gruneisen_parameter": 0.0, "slope_cm-1_per_GPa": 0.1, "kinetic_energy_and_motion": "O 47%, Bi 30%, Sr 23%"}, {"frequency_cm-1": 134, "symmetry": "Bg", "allowed_in": "Raman", "gruneisen_parameter": 1.1, "slope_cm-1_per_GPa": 5.5, "kinetic_energy_and_motion": "Sr 94%"}, {"frequency_cm-1": 149, "symmetry": "Ag", "allowed_in": "Raman", "gruneisen_parameter": 0.2, "slope_cm-1_per_GPa": 1.3, "kinetic_energy_and_motion": "Bi 76%, Sr 20%"}, {"frequency_cm-1": 152, "symmetry": "Bu", "allowed_in": "infrared", "gruneisen_parameter": 0.2, "slope_cm-1_per_GPa": 0.9, "kinetic_energy_and_motion": "Bi 69%, O 17%"}, {"frequency_cm-1": 152, "symmetry": "Ag", "allowed_in": "Raman", "gruneisen_parameter": -0.1, "slope_cm-1_per_GPa": -0.8, "kinetic_energy_and_motion": "O 65%, Sr 26%"}, {"frequency_cm-1": 178, "symmetry": "Bu", "allowed_in": "infrared", "gruneisen_parameter": 0.55, "slope_cm-1_per_GPa": 3.8, "kinetic_energy_and_motion": "O 66%, Sr 30%"}, {"frequency_cm-1": 195, "symmetry": "Ag", "allowed_in": "Raman", "gruneisen_parameter": 0.28, "slope_cm-1_per_GPa": 2.1, "kinetic_energy_and_motion": "Sr 73%, O 18%"}, {"frequency_cm-1": 204, "symmetry": "Ag", "allowed_in": "Raman", "gruneisen_parameter": 0.12, "slope_cm-1_per_GPa": 0.9, "kinetic_energy_and_motion": "O 91%"}, {"frequency_cm-1": 215, "symmetry": "Au", "allowed_in": "infrared", "gruneisen_parameter": -0.23, "slope_cm-1_per_GPa": -1.9, "kinetic_energy_and_motion": "O 89%"}, {"frequency_cm-1": 220, "symmetry": "Bg", "allowed_in": "Raman", "gruneisen_parameter": -0.35, "slope_cm-1_per_GPa": -3.0, "kinetic_energy_and_motion": "O 94%; stretches Bi–O"}, {"frequency_cm-1": 222, "symmetry": "Bu", "allowed_in": "infrared", "gruneisen_parameter": 0.13, "slope_cm-1_per_GPa": 1.1, "kinetic_energy_and_motion": "O 79%"}, {"frequency_cm-1": 250, "symmetry": "Bu", "allowed_in": "infrared", "gruneisen_parameter": 0.03, "slope_cm-1_per_GPa": 0.3, "kinetic_energy_and_motion": "O 73%, Sr 15%"}, {"frequency_cm-1": 264, "symmetry": "Ag", "allowed_in": "Raman", "gruneisen_parameter": 0.29, "slope_cm-1_per_GPa": 2.9, "kinetic_energy_and_motion": "O 94%"}, {"frequency_cm-1": 280, "symmetry": "Bg", "allowed_in": "Raman", "gruneisen_parameter": 0.44, "slope_cm-1_per_GPa": 4.8, "kinetic_energy_and_motion": "O 97%; stretches Bi–O"}, {"frequency_cm-1": 281, "symmetry": "Au", "allowed_in": "infrared", "gruneisen_parameter": 0.59, "slope_cm-1_per_GPa": 6.4, "kinetic_energy_and_motion": "O 97%; stretches Bi–O"}, {"frequency_cm-1": 297, "symmetry": "Au", "allowed_in": "infrared", "gruneisen_parameter": 1.37, "slope_cm-1_per_GPa": 15.7, "kinetic_energy_and_motion": "O 96%"}, {"frequency_cm-1": 310, "symmetry": "Bg", "allowed_in": "Raman", "gruneisen_parameter": 1.34, "slope_cm-1_per_GPa": 16.0, "kinetic_energy_and_motion": "O 98%"}, {"frequency_cm-1": 332, "symmetry": "Ag", "allowed_in": "Raman", "gruneisen_parameter": 0.11, "slope_cm-1_per_GPa": 1.4, "kinetic_energy_and_motion": "O 95%"}, {"frequency_cm-1": 350, "symmetry": "Bu", "allowed_in": "infrared", "gruneisen_parameter": 0.0, "slope_cm-1_per_GPa": 0.0, "kinetic_energy_and_motion": "O 95%"}, {"frequency_cm-1": 457, "symmetry": "Ag", "allowed_in": "Raman", "gruneisen_parameter": -0.34, "slope_cm-1_per_GPa": -6.0, "kinetic_energy_and_motion": "O 94%; stretches Bi–O"}, {"frequency_cm-1": 462, "symmetry": "Bu", "allowed_in": "infrared", "gruneisen_parameter": -0.42, "slope_cm-1_per_GPa": -7.5, "kinetic_energy_and_motion": "O 95%; stretches Bi–O"}, {"frequency_cm-1": 493, "symmetry": "Bu", "allowed_in": "infrared", "gruneisen_parameter": 0.37, "slope_cm-1_per_GPa": 7.0, "kinetic_energy_and_motion": "O 98%; stretches Bi–O"}, {"frequency_cm-1": 496, "symmetry": "Ag", "allowed_in": "Raman", "gruneisen_parameter": 0.38, "slope_cm-1_per_GPa": 7.2, "kinetic_energy_and_motion": "O 98%; stretches Bi–O"}, {"frequency_cm-1": 529, "symmetry": "Bg", "allowed_in": "Raman", "gruneisen_parameter": 0.28, "slope_cm-1_per_GPa": 5.7, "kinetic_energy_and_motion": "O 100%; stretches Bi–O"}, {"frequency_cm-1": 529, "symmetry": "Au", "allowed_in": "infrared", "gruneisen_parameter": 0.27, "slope_cm-1_per_GPa": 5.6, "kinetic_energy_and_motion": "O 100%; stretches Bi–O"}, {"frequency_cm-1": 598, "symmetry": "Bu", "allowed_in": "infrared", "gruneisen_parameter": -0.08, "slope_cm-1_per_GPa": -1.9, "kinetic_energy_and_motion": "O 95%; stretches Bi–O"}, {"frequency_cm-1": 602, "symmetry": "Ag", "allowed_in": "Raman", "gruneisen_parameter": 0.02, "slope_cm-1_per_GPa": 0.6, "kinetic_energy_and_motion": "O 95%; stretches Bi–O"}, {"frequency_cm-1": 627, "symmetry": "Bu", "allowed_in": "infrared", "gruneisen_parameter": 0.15, "slope_cm-1_per_GPa": 3.5, "kinetic_energy_and_motion": "O 94%; stretches Bi–O"}, {"frequency_cm-1": 677, "symmetry": "Ag", "allowed_in": "Raman", "gruneisen_parameter": 0.03, "slope_cm-1_per_GPa": 0.9, "kinetic_energy_and_motion": "O 94%; stretches Bi–O"}], "bulk_modulus_GPa": 26, "percent_change_of_axes_for_1_percent_of_volume": {"a": 0.36, "b": 0.07, "c": 0.6}}, "structure": {"cell": {"a": 19.22, "b": 4.328, "c": 5.991, "beta": 93.55}, "sites": [["Sr", "4i", 0.2349, 0, 0.2605], ["Bi", "4i", 0.101, 0, 0.8121], ["Bi", "4i", 0.4248, 0, 0.7258], ["O", "4i", 0.0914, 0, 0.1713], ["O", "4i", 0.2056, 0, 0.8501], ["O", "4i", 0.3267, 0, 0.5764], ["O", "4i", 0.4057, 0, 0.0739]], "relaxed_in": "r²SCAN+rVV10", "starting_structure": "a calculated one from the Materials Project"}, "ground_state": {"method": "r²SCAN+rVV10", "program": "dft", "energy_above_hull_meV_per_atom": 0, "magnetic_order": "none"}, "notes_on_the_results": {"notes": ["A separate calculation of its harmonic spectrum, by frozen waves, found no imaginary mode at its own wavevectors."]}, "run_times": {"this_property": ["r²SCAN+rVV10 relaxation in a fixed cell, 7 runs (14 atoms, 160 k-points): from 9 s (1 step) to 25 s (7 steps) on 16 vCPUs (AMD EPYC), summing to 1.9 min.", "r²SCAN+rVV10 finite-difference Γ-point phonons with their ground state, 3 runs (14 atoms, 36 k-points): 46 to 72 s each on 16 vCPUs (AMD EPYC), summing to 2.9 min.", "Together these used 78 vCPU-minutes."]}}